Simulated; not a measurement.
{"material": "Dy on ZnTe(001)", "family": "semiconductors under one contact", "design": {"semiconductor": "ZnTe", "face": "(001)", "contact": "Dy"}, "name": "Dy on ZnTe(001)", "semiconductor": "ZnTe", "semiconductor_face": "(001)", "contact": "Dy", "contact_structure": "hcp", "contact_space_group": "P6_3/mmc", "spin": "none, so any magnetic order is left out", "terminating_element": null, "segregated_element": null, "method": "Periodic cells of alternating semiconductor and contact, each with two interfaces and its own orientation of the contact, which takes the strain. The learned potential PET-MAD chose each cell's endings and arrangement. Our DFT code then relaxed all but the semiconductor's middle in r²SCAN (PAW, 480 eV). A barrier joins r²SCAN's Fermi level to the bulk's HSE06 band edges through the electrostatic potential in that middle, with spin–orbit coupling in the valence edge. It and the interface energy are means of the cell's two interfaces. The interface energy is against the bulk semiconductor and the strained contact, whose strain energy is the learned potential's, at the chemical potentials given, which are in the middle of any range that is left free, and against the pure element for any added atoms. That with no reservoir has each cell at the potentials that favour it least, of those that the two crystals allow. A relaxation has settled once its forces are under 0.12 eV/Å and the next step promises under 0.03 eV, or once they are under 0.35 eV/Å and two steps have gained under 0.03 eV.", "check_against_measurements": {"summary": "The calculated electron barriers were compared with 84 published values, for cleanly laid metals and a few silicides on 16 semiconductors, and their difference between two semiconductors under one contact was 0.42 eV off (root mean square), or 0.38 eV without two partly finished cases. Diamond, SiC, GaN and ZnO were then set aside, as their barriers had been 0.6 to 1.2 eV off in separate checks of changing the contact, and on the other eleven it was 0.30 eV off, against 0.58 eV for predicting none, with barriers that were 0.16 eV too low on average, and nearly 0.4 eV on ZnS, ZnTe and CdTe. The difference between two contacts on one III–V crystal was worse than predicting none, and so was that between two nitrides or other such compounds on Si or Ge. On Ge, counting a later comparison, six of the seven contacts that were calculated under 0.35 eV measure 0.49 to 0.60. The ordered alloys, InAs, GaSb, AlSb, AlP, BP, BAs, BeTe, CdSe, the polar faces of CdS, compound contacts on any of these but Si and Ge, hole barriers, interface energies and the effect of changing the face are unchecked.", "properties": {"electron barrier": {"bar": "missed, with an error in a change of 0.42 eV, against a bar of 0.40 and 1.50 for predicting no change, once two partly finished cases are counted", "least_change_taken_as_resolved": "0.45 eV"}}, "failed": {"a barrier's change between two contacts on one III–V crystal": "an error in a change of 0.22 eV, against a bar of 0.40 and 0.17 for predicting no change", "a barrier's change between two nitrides or other such compounds on Si or Ge": "an error in a change of 0.36 eV, against a bar of 0.40 and 0.26 for predicting no change"}}, "notes": ["the 4f electrons of Dy are held in the core, as for a trivalent atom", "every interface is clean and at 0 K; the search lets the outer 3 to 4 Å of each crystal mix, which for a reactive metal can take up most or all of the contact, as that may be only 11 Å thick", "the search is short and can miss the lowest arrangement, and the barriers have no image lowering or band bending", "the k-mesh is shifted to leave out the zone's centre, so states at a band's very edge aren't sampled; a negative barrier means that the Fermi level lies in the band, and its size is rough", "VASP supplied the band edges' small steps from the k-mesh to the true extrema, and the spin–orbit shift", "the learned potential was given Y in place of Dy"], "caution": "Some of these results are doubtful; see the notes after them.", "electron_barrier_eV": 0.72, "hole_barrier_eV": 1.24, "hse06_band_gap_eV": 1.96, "interface_energy_J_per_m2": -2.04, "interface_energy_with_no_reservoir_J_per_m2": -1.64, "values_are": "means over the cells", "cells_without_a_result": 0, "barrier_standard_error_eV": 0.2, "barrier_standard_error_is": "from the difference between a cell's two interfaces", "chemical_potentials_against_the_elements_eV": {"Zn": -0.57, "Te": -0.57, "Dy": 0.0}, "cells": [{"contact_face": "(0001)", "contact_strains_percent": [1.0, -2.8], "area_angstrom2": 56.1, "formula": "Dy30Te29Zn24", "electron_barrier_eV": 0.72, "hole_barrier_eV": 1.24, "interface_energy_J_per_m2": -2.04, "rough_electron_barriers_at_the_semiconductors_upper_and_lower_faces_from_the_field_in_its_middle_eV": [0.93, 0.52], "k_mesh": [6, 4, 1], "largest_force_eV_per_angstrom": 0.109, "relaxation_settled": true, "thickest_mixed_layer_angstrom": 3.5, "contact_atoms": 30, "contact_atoms_over_3.6_angstrom_from_the_semiconductors": 11, "structure_from_the_learned_potential": {"lattice_angstrom": [[4.324, 4.324, 0.0], [-8.647, 4.324, 0.0], [-0.769, 2.759, 44.095]], "species": ["Dy", "Dy", "Dy", "Dy", "Dy", "Te", "Te", "Dy", "Dy", "Dy", "Zn", "Dy", "Dy", "Te", "Te", "Dy", "Zn", "Zn", "Te", "Te", "Te", "Zn", "Zn", "Zn", "Te", "Te", "Te", "Zn", "Zn", "Zn", "Te", "Te", "Te", "Zn", "Zn", "Zn", "Te", "Te", "Te", "Zn", "Zn", "Zn", "Te", "Te", "Te", "Zn", "Zn", "Zn", "Te", "Te", "Te", "Zn", "Zn", "Zn", "Te", "Te", "Te", "Zn", "Zn", "Dy", "Dy", "Zn", "Te", "Dy", "Dy", "Te", "Te", "Te", "Dy", "Dy", "Dy", "Dy", "Dy", "Dy", "Dy", "Dy", "Dy", "Dy", "Dy", "Dy", "Dy", "Dy", "Dy"], "cartesian_positions_angstrom": [[-4.146, 4.131, -18.979], [1.928, 2.402, -18.971], [-3.177, 7.674, -18.934], [-0.672, 4.923, -18.849], [-1.619, 1.536, -18.801], [-2.387, 3.876, -16.348], [1.649, 4.132, -16.298], [-4.746, 6.114, -16.098], [-1.176, 6.975, -15.877], [0.492, 0.908, -15.863], [-3.834, 6.932, -13.658], [-2.262, 4.448, -13.318], [2.276, 4.207, -13.262], [-0.039, 2.214, -13.038], [-4.286, 2.147, -12.961], [-6.074, 4.753, -12.906], [-3.032, 6.697, -11.375], [-2.142, 2.158, -11.095], [2.186, 4.144, -10.05], [-2.171, 4.46, -9.943], [-6.486, 4.427, -9.901], [0.064, 4.327, -8.434], [4.301, 4.341, -8.409], [-4.356, 4.3, -8.356], [-4.322, 6.495, -6.893], [-0.015, 2.178, -6.909], [0.015, 6.46, -6.896], [-2.162, 2.162, -5.35], [-2.162, 6.486, -5.35], [2.162, 2.162, -5.35], [-2.162, 4.324, -3.822], [-6.486, 4.324, -3.822], [2.162, 4.324, -3.822], [0.0, 0.0, -2.293], [0.0, 4.324, -2.293], [-4.324, 4.324, -2.293], [0.0, 2.162, -0.764], [0.0, 6.486, -0.764], [-4.324, 6.486, -0.764], [-2.162, 6.486, 0.764], [2.162, 2.162, 0.764], [-2.162, 2.162, 0.764], [-6.486, 4.324, 2.293], [2.162, 4.324, 2.293], [-2.162, 4.324, 2.293], [0.0, 4.324, 3.822], [-4.324, 4.324, 3.822], [0.0, 0.0, 3.822], [0.0, 6.486, 5.35], [-4.324, 6.486, 5.35], [0.0, 2.162, 5.35], [2.148, 2.216, 6.859], [-2.142, 2.183, 6.885], [-2.172, 6.479, 6.842], [-6.503, 4.319, 8.325], [-2.011, 4.346, 8.43], [2.077, 4.352, 8.465], [-0.076, 0.193, 9.976], [-2.879, 3.112, 10.616], [0.012, 4.762, 10.719], [-5.802, 4.251, 11.193], [0.424, 1.941, 11.575], [-2.999, 6.01, 12.076], [-2.12, 3.12, 13.369], [2.742, 2.854, 13.356], [0.517, 4.965, 14.017], [0.201, 1.1, 14.22], [-5.075, 4.138, 14.224], [-2.958, 6.242, 15.467], [-0.402, 3.468, 16.542], [-3.832, 2.718, 16.629], [2.942, 4.439, 16.601], [-6.421, 5.377, 16.691], [0.239, 1.701, 19.461], [-4.862, 6.845, 19.366], [-2.37, 4.325, 19.302], [1.13, 5.116, 19.459], [-5.806, 3.373, 19.429], [3.119, 4.516, 22.292], [-6.381, 5.401, 22.294], [-3.78, 2.844, 22.333], [-0.377, 3.69, 22.316], [-2.912, 6.269, 22.312]]}, "structure_relaxed_in_r2scan": {"lattice_angstrom": [[4.324, 4.324, 0.0], [-8.647, 4.324, 0.0], [-0.787, 2.751, 43.852]], "species": ["Dy", "Dy", "Dy", "Dy", "Dy", "Te", "Te", "Dy", "Dy", "Dy", "Zn", "Dy", "Dy", "Te", "Te", "Dy", "Zn", "Zn", "Te", "Te", "Te", "Zn", "Zn", "Zn", "Te", "Te", "Te", "Zn", "Zn", "Zn", "Te", "Te", "Te", "Zn", "Zn", "Zn", "Te", "Te", "Te", "Zn", "Zn", "Zn", "Te", "Te", "Te", "Zn", "Zn", "Zn", "Te", "Te", "Te", "Zn", "Zn", "Zn", "Te", "Te", "Te", "Zn", "Zn", "Dy", "Dy", "Zn", "Te", "Dy", "Dy", "Te", "Te", "Te", "Dy", "Dy", "Dy", "Dy", "Dy", "Dy", "Dy", "Dy", "Dy", "Dy", "Dy", "Dy", "Dy", "Dy", "Dy"], "cartesian_positions_angstrom": [[-4.136, 4.166, -18.958], [1.959, 2.419, -18.928], [-3.154, 7.684, -18.921], [-0.66, 4.894, -18.769], [-1.643, 1.552, -18.748], [-2.402, 3.84, -16.332], [1.638, 4.141, -16.291], [-4.744, 6.131, -16.078], [-1.198, 6.993, -15.936], [0.495, 0.951, -15.925], [-3.916, 6.876, -13.615], [-2.266, 4.468, -13.326], [2.263, 4.193, -13.29], [-0.051, 2.212, -13.047], [-4.286, 2.152, -12.992], [-6.15, 4.689, -13.024], [-3.018, 6.675, -11.373], [-2.128, 2.181, -11.126], [2.202, 4.171, -10.046], [-2.172, 4.463, -9.915], [-6.479, 4.439, -9.926], [0.08, 4.329, -8.448], [4.322, 4.346, -8.432], [-4.37, 4.303, -8.372], [-4.324, 6.503, -6.881], [-0.007, 2.175, -6.895], [0.012, 6.465, -6.883], [-2.162, 2.162, -5.35], [-2.162, 6.486, -5.35], [2.162, 2.162, -5.35], [-2.162, 4.324, -3.822], [-6.486, 4.324, -3.822], [2.162, 4.324, -3.822], [0.0, 0.0, -2.293], [0.0, 4.324, -2.293], [-4.324, 4.324, -2.293], [0.0, 2.162, -0.764], [0.0, 6.486, -0.764], [-4.324, 6.486, -0.764], [-2.162, 6.486, 0.764], [2.162, 2.162, 0.764], [-2.162, 2.162, 0.764], [-6.486, 4.324, 2.293], [2.162, 4.324, 2.293], [-2.162, 4.324, 2.293], [0.0, 4.324, 3.822], [-4.324, 4.324, 3.822], [0.0, 0.0, 3.822], [0.0, 6.486, 5.35], [-4.324, 6.486, 5.35], [0.0, 2.162, 5.35], [2.149, 2.205, 6.903], [-2.142, 2.155, 6.916], [-2.172, 6.474, 6.876], [-6.492, 4.314, 8.36], [-2.03, 4.323, 8.436], [2.093, 4.343, 8.505], [-0.097, 0.192, 10.053], [-2.848, 3.083, 10.668], [-0.031, 4.767, 10.756], [-5.837, 4.234, 11.259], [0.489, 1.969, 11.608], [-2.961, 5.994, 12.121], [-2.139, 3.186, 13.428], [2.874, 2.897, 13.287], [0.595, 4.94, 13.97], [0.199, 1.173, 14.196], [-5.08, 4.125, 14.269], [-3.073, 6.221, 15.801], [-0.354, 3.461, 16.508], [-3.842, 2.66, 16.617], [2.92, 4.499, 16.544], [-6.468, 5.396, 16.691], [0.204, 1.716, 19.377], [-4.837, 6.876, 19.279], [-2.368, 4.353, 19.215], [1.123, 5.108, 19.388], [-5.794, 3.371, 19.355], [3.103, 4.515, 22.133], [-6.379, 5.392, 22.098], [-3.777, 2.858, 22.22], [-0.392, 3.698, 22.173], [-2.898, 6.278, 22.203]]}}], "notes_on_the_results": {"known_limit": "Where our DFT code holds a lanthanide's 4f shell in the core, it uses pslibrary's PAW files with an added f projector. That projector was set by agreement with VASP, so a repeat in VASP isn't wholly independent. ", "notes": ["in cell 1 the two interfaces together are rich in the semiconductor's anions, as the search could choose among a face's endings and add atoms; a real contact with fewer to draw on could have another barrier", "in its cell the two crystals have mixed, so the interface isn't abrupt: the barrier there is that of the mixed layer found, and not of the contact's own crystal and face, and the interface energy includes the heat of that reaction, as far as this thin cell and short search let it go", "the search could add or remove atoms at the chemical potentials given, as if from a reservoir, and the interface energy includes what that gained; had the two crystals been their only source, with pure elements left over, the same cells would give −1.64 J/m², or less if those elements reacted in turn", "the calculated gap is 0.2 to 0.4 eV narrower than the measured one"]}, "run_times": ["structure search with the learned potential PET-MAD (83 atoms): 425 s on 16 vCPUs (AMD EPYC).", "r²SCAN relaxation in our DFT code (83 atoms): 72 s on 16 vCPUs (AMD EPYC).", "r²SCAN single point in our DFT code (83 atoms): 846 s on 16 vCPUs (AMD EPYC)."]}